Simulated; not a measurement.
{"formula": "Pt3CuSn", "space_group": "C2/c", "property": "orbital make-up of the electronic states", "method": {"name": "r²SCAN, with Löwdin's projections of the states", "program": "our DFT code", "known_error": "In our tests on 61 crystals, our DFT code and VASP agreed within 0.05 eV on a centre and 1 point on a share nine times in ten, but another choice of orbitals often changes a share by 10 to 60% of itself, and typically moves a centre by 0.1 eV, or by 0.3 for an early metal's d and 0.7 for a metal's p."}, "notes": ["Our DFT code projects the states on free atoms' orbitals, made orthogonal by Löwdin's method, and our own script averages over energy, so counts and shares are approximate.", "A shell's centre is the mean energy of the middle 80% of its filled states, over all its element's atoms, and its marks are the means around their 10% and 90% points. Its count includes its share of the bonds, so a formally empty shell has one too.", "Energies are from the Fermi level, and states are counted down to −12 eV, or −17 for Sn 5s and Sn 5p. A shell may have gaps between its marks, so its centre is a mean and needn't be a level. Weight in a distant band can pull a mark far out, and the centre too.", "Densities of states are of both spins, and are converged to about 5%, except beside narrow peaks and in dips. Those at the Fermi level are averaged over about 0.1 eV, so beside a steep edge they take in its tail.", "The rest of the states lies in shells that aren't named, such as most elements' outer s, or in no orbital, as between the atoms. Most metals' empty p shells aren't projected on, so their neighbours' counts and shares take in part of that weight.", "These states are calculated without spin–orbit coupling, which would split Pt 5d and Sn 5p."], "structure": {"cell": {"a": 4.602, "b": 15.121, "c": 4.617, "beta": 104.39}, "sites": [["Pt", "4e", 0, 0.0546, 0.25], ["Pt", "4e", 0, 0.2496, 0.25], ["Pt", "4e", 0, 0.4425, 0.25], ["Cu", "4e", 0, 0.8562, 0.25], ["Sn", "4e", 0, 0.6496, 0.25]], "relaxed_in": "r²SCAN", "starting_structure": "a calculated one from the Alexandria database"}, "values": {"filled_shells": {"Pt 5d": {"electrons_per_atom": 9.1, "centre_eV": -3.31, "lower_mark_eV": -5.6, "upper_mark_eV": -1.0}, "Cu 3d": {"electrons_per_atom": 9.7, "centre_eV": -2.56, "lower_mark_eV": -4.2, "upper_mark_eV": -1.3}, "Sn 5s": {"electrons_per_atom": 1.3, "centre_eV": -8.82, "lower_mark_eV": -10.6, "upper_mark_eV": -2.5}, "Sn 5p": {"electrons_per_atom": 2.7, "centre_eV": -4.97, "lower_mark_eV": -7.3, "upper_mark_eV": -1.3}}, "states_at_the_fermi_level_per_eV_per_atom": 0.39, "mean_states_per_eV_per_atom_in_ranges_from_the_fermi_level": {"−1.5 to 0 eV": 0.87, "−0.3 to 0 eV": 0.46, "0 to 0.3 eV": 0.33, "0 to 1.5 eV": 0.32}, "shares_at_the_fermi_level_percent": {"Pt 5d": 56, "Sn 5p": 14, "Cu 3d": 9, "Sn 5s": 4, "the rest": 17}, "states_at_the_fermi_level_per_eV_per_atom_of_its_element": {"Pt 5d": 0.36, "Cu 3d": 0.18, "Sn 5s": 0.068, "Sn 5p": 0.27}}, "ground_state": {"method": "r²SCAN", "program": "our DFT code", "energy_above_hull_meV_per_atom": 56, "magnetic_order": "none"}, "notes_on_the_results": {"notes": ["Within 1.5 eV of the Fermi level the density of states, per eV and atom and averaged over about 0.1 eV, is highest (1.31) at the lower end of that range. Within 1.5 eV of the Fermi level it is lowest (0.27) at +0.50 eV."]}, "run_times": {"this_property": ["Our DFT code, r²SCAN single point with density of states (10 atoms, 8×8×8 k-mesh, 15×15×15 k-mesh for the density of states): 66 s on 16 vCPUs (AMD EPYC)."]}}